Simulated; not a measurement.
{"formula": "MoSe2", "space_group": "P6_3/mmc", "property": "refractive index and optical absorption", "method": {"name": "r²SCAN+rVV10 by independent particles, moved to HSE06's gap, without excitons, local fields, phonons or spin–orbit coupling", "program": "dft", "known_error": "In our tests on 54 crystals with direct gaps over 1.2 eV, it missed the refractive index measured below the gap by 3% on average, while Abbe numbers were about a quarter too high, and absorption near the edge was often only half the measured."}, "notes": ["Local fields would lower the index and the absorption most for light polarised perpendicular to its layers. In our tests on four layered semiconductors, that index less the one within the layers was 0.2 to 0.6 too high, so a large birefringence may be half the real one, and a small one many times too small or of the wrong sign.", "The onsets share the error of HSE06's gap. In our tests on 150 semiconductors to which it gave 1 to 4 eV, HSE06 missed the measured gap by 0.3 eV on average, and was up to about 1 eV too narrow in ionic ones."], "caution": "Some of these results are doubtful; see the notes after them.", "structure": {"cell": {"a": 3.305, "c": 13.092}, "sites": [["Mo", "2c", "1/3", "2/3", 0.25], ["Se", "4f", "1/3", "2/3", 0.6234]], "relaxed_in": "r²SCAN+rVV10", "starting_structure": "a calculated one from the Materials Project"}, "values": {"refractive_index_at_long_wavelengths": 3.6, "electronic_permittivity": 13.0, "refractive_index_at_589_nm": 4.37, "refractive_index_at_589_nm_by_polarisation": {"across c": 4.79, "along c": 3.43}, "birefringence_at_long_wavelengths": 0.749, "birefringence_at_589_nm": 1.365, "abbe_number": null, "onset_of_direct_absorption_at_1_per_μm_eV": 1.82, "onset_above_band_gap_eV": 0.43, "onset_of_direct_absorption_at_10_per_μm_eV": 1.97, "direct_absorption_at_589_nm_per_μm": 14, "efficiency_of_an_ideal_solar_cell_0.5_μm_thick_by_direct_absorption_percent": 18.8}, "measured": ["Measured: electronic permittivity 17.1 (2H, in the basal plane, infrared reflectivity).", "Measured: refractive index 4.8 (2H, at 630 nm, Kramers-Kronig reflectivity).", "Measured: refractive index 4.22 (2H, single crystal, in the basal plane, 77 K, long-wavelength limit, n-type).", "Measured: refractive index 4.93 (2H, at 590 nm, Kramers-Kronig reflectivity).", "Measured: refractive index 4.21 (layered, uniaxial, at 1550 nm, in the basal plane, spectroscopic ellipsometry).", "Measured: refractive index 4.22.", "Measured: refractive index 4.83 (2H, at 750 nm, Kramers-Kronig reflectivity).", "Measured: size of the birefringence 1.44 (layered, uniaxial, at 1550 nm, optically negative, spectroscopic ellipsometry)."], "ground_state": {"method": "r²SCAN+rVV10", "program": "dft", "energy_above_hull_meV_per_atom": 0, "magnetic_order": "none"}, "notes_on_the_results": {"notes": ["Every transition is moved up by 0.33 eV, which makes the least direct gap 1.82 eV, as in HSE06. The band gap in HSE06 is 1.39 eV, and without phonons nothing is absorbed between the two.", "The transition across r²SCAN+rVV10's least direct gap, at K, is allowed: its Kane energy 2|p|²/m is 2.1 eV, as a mean over polarisations (3.2 across c and 0.00 along c). That is summed over the 2 transitions within about 0.03 eV of the lowest.", "Some polarisation reaches 1 per μm at 1.82 eV, and at 2.55 eV all of them do, a spread of 0.73 eV. By axis, it is first reached at 1.82 eV across c and 2.55 eV along c.", "Up to 9 eV, the mean ε₂, smoothed, has peaks of 19 at 3.2 eV and 16 at 5.0 eV.", "Light of 589 nm lies above the direct gap, so the index there is the real part of a complex one, which we haven't tested and which can change fast with the wavelength. The mean index rises by 0.3031 from 656 to 486 nm, for an Abbe number of 11.1, which doesn't count, since the crystal absorbs at or near those wavelengths.", "Sunlight (AM1.5G) offers 33.2 mA/cm² above the band gap of 1.39 eV, of which a film 500 nm thick on a mirror, with no reflection at its front, absorbs 18.9. With only the radiative loss of a perfect absorber with that gap, a film's efficiency would be 18.8%. That counts only direct absorption. With so indirect a gap a real film also absorbs with a phonon's help, as silicon does, and could be far more efficient.", "The remaining notes are on the crystal's structure and ground state.", "At its size, the gap in r²SCAN+rVV10 is typically 20 to 40% too narrow, by our tests, and can be under half the real one."]}, "run_times": {"this_property": ["HSE06 single point with band energies (6 atoms, 128 k-points, bands at 2 k-points): 72 s on 16 vCPUs (Intel Xeon).", "HSE06 single point (6 atoms, 128 k-points): 14 s on 16 vCPUs (Intel Xeon).", "r²SCAN+rVV10 single point with independent-particle optics, 2 runs (6 atoms, 363 k-points): 17 s (1 k-point for the optics, 20 empty bands) and 7.5 min (35 empty bands) on 4 vCPUs (Intel Xeon).", "Together these used 54 vCPU-minutes."]}}